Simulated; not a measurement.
{"formula": "Sr2(NO3)(OH)3", "space_group": "P-62m", "property": "relaxed structure and formation energy", "method": {"name": "r²SCAN", "program": "dft", "known_error": "On oxides and halides in our tests, it missed measured formation enthalpies by 0.07 eV per atom and volumes by 1% on average. Its competing phases and elements may have used any of our builds. Put on one zero, their energies agreed within 0.13 meV per atom in nine of ten, but about one magnetic run in fifty ended in another state."}, "notes": ["The hull is built from a list of measured and predicted phases of these elements, in the same method. Most of those were relaxed by a learned potential and then loosely by DFT, which in a few left the potential's cell as it was.", "The formation energy leaves out zero-point energy, which matters with so much hydrogen.", "A label such as O1 counts that element's sites, in the structure's order.", "Our list of phases has no other structure of this formula, so none was compared.", "The gap in r²SCAN is typically 20 to 30% too narrow, by our tests."], "values": {"formation_energy_eV_per_atom": -1.693, "energy_above_hull_meV_per_atom": 0, "cohesive_energy_eV_per_atom": 4.4, "band_gap_eV": 3.37, "gap_is_direct": false, "least_direct_gap_eV": 3.84, "density_g_per_cm3": 3.57, "volume_Å3_per_atom": 11.16, "magnetic_order": "none", "dimensions_of_bonding": 3, "is_polar": false, "nearest_neighbours_Å": {"H–O": 0.96, "N–O": 1.25, "Sr–O": 2.62}, "neighbours": {"Sr": "9 O (6 at 2.62 and 3 at 2.80 Å) [SrO₉ tricapped trigonal prism]", "N": "3 O at 1.25 Å", "H": "1 O at 0.96 Å, facing 4 O at 2.51 Å (O–H···O 124°)", "O1": "1 N at 1.25 Å and 2 Sr at 2.80 Å", "O2": "1 H at 0.96 Å and 4 Sr at 2.62 Å"}, "shortest_distances_of_other_pairs_Å": {"Sr–Sr": 3.56}, "lowest_mixture_of_other_formulas": [{"formula": "Sr(OH)2", "space_group": "Pnma", "share_of_atoms": 0.625, "formation_energy_eV_per_atom": -1.973, "structure_is_from": "the Materials Project"}, {"formula": "Sr(NO3)2", "space_group": "Pa-3", "share_of_atoms": 0.375, "formation_energy_eV_per_atom": -1.171, "structure_is_from": "the Materials Project"}], "energy_above_that_mixture_meV_per_atom": -21}, "measured": ["Measured at an unlisted temperature: a = 6.604 Å and c = 3.558 Å (Huang et al., Journal of Materials Chemistry C, 2015; COD 7234257). The relaxed volume is 0.3% smaller. In the measured cell, the relaxed fractional coordinates put every atom but H within 0.01 Å of its measured place, and every H within 0.14 Å. A measured place of H is often rough, above all where it was found with X-rays, which hardly see H and put it too near the atom that it is bonded to.", "Measured: volume 11.20 Å³/atom (293 K, diffraction)."], "structure": {"cell": {"a": 6.596, "c": 3.555}, "sites": [["Sr", "2c", "1/3", "2/3", 0], ["N", "1a", 0, 0, 0], ["H", "3g", 0.3082, 0, 0.5], ["O", "3f", 0.8102, 0, 0], ["O", "3g", 0.4543, 0, 0.5]], "relaxed_in": "r²SCAN", "before_relaxation": {"source": "a measured one from the Crystallography Open Database", "space_group": "P-62m", "cell": {"a": 6.604, "c": 3.558}, "sites": [["Sr", "2c", "1/3", "2/3", 0], ["N", "1a", 0, 0, 0], ["H", "3g", 0.3291, 0, 0.5], ["O", "3f", 0.81, 0, 0], ["O", "3g", 0.4532, 0, 0.5]]}}, "notes_on_the_results": {"notes": ["DFT reaches this structure both by itself and after a learned potential has taken the relaxation's first steps. No distortion of lower symmetry was looked for, except any that an order of spins or orbitals brings, so the crystal may be unstable against one.", "Through its 9 O, Sr shares faces with 5 Sr, and corners with 6 Sr and 3 N. Through its 3 O, N shares corners with 6 Sr.", "The formation energy is relative to fcc Sr (ferromagnetic in r²SCAN, unlike the real metal; the moments lower that metal by about 8 meV per Sr atom), N₂ molecules, H₂ molecules and O₂ molecules.", "The relaxed crystal is itself among the listed phases, one from the Materials Project, and the Materials Project or the COD lists a sample in its space group.", "No moments survive from a start with parallel spins.", "The band gap is indirect, from K to A. The least direct gap lies at A."]}, "run_times": {"relaxation_and_ground_state": ["r²SCAN single point, 3 runs (12 atoms): from 10 s (112 k-points, spin-polarised) to 10 s (396 k-points) on 4 vCPUs (AMD EPYC), summing to 30 s.", "r²SCAN relaxation, 2 runs (12 atoms, 6 steps): 7 s (54 k-points) and 8 s (112 k-points) on 4 vCPUs (AMD EPYC).", "r²SCAN single point with band energies, 2 runs (12 atoms, 112 k-points): 5 s (bands at 15 k-points) and 13 s (bands at 78 k-points) on 4 vCPUs (AMD EPYC).", "Together these used 4.2 vCPU-minutes."]}}